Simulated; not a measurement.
{"material": "amorphous SiO₂/largely crystalline HfO₂ with an oxide layer of 75% Ta and 25% Gd", "family": "dipole layers between amorphous silica and largely crystalline hafnia", "design": {"dopant": "Gd", "codopant": "Ta", "share": 75}, "added_cations_1e14_per_cm2": {"Gd": 1.81, "Ta": 5.44}, "method": "Learned potentials made this structure. NEP89 quenched the two films, and PET-MAD relaxed them, and then, with every mass set to 25 u, melted the middle of the stack at 5000 K, held it at 3200 K for 4.5 ps, cooled it to 1400 K in 9 ps and then to 100 K, and relaxed it. r²SCAN in VASP at 420 eV (PAW, Γ point, dipole correction) then relaxed it for up to 12 steps, towards 0.12 eV/Å. Atoms tagged 0 stayed where the potentials put them, and those tagged 2 moved as one body. A threshold shift is the vacuum step of a blank, which is the same stack with a layer of HfO₂, less this stack's. The learned potential is poor for open 4f shells, so it melted Y in place of Gd, and only the DFT relaxation tells the two apart. There Gd is trivalent, with its 4f electrons held in the core, so their levels are left out of the gap. Our DFT code has no PAW file of Eu, Gd or Yb with 4f in the core, so VASP calculated these cells. The undoped ones are our DFT code's.", "check_against_measurements": "This method missed its check: for six elements, differences between mean shifts were 0.32 V off, where 0.25 was allowed and predicting no change gives 0.44. That supports a large change's direction, and not its size. The other quantities are unchecked. Measured with Gd alone, in other stacks: about −0.35 V from a cap of unknown dose, though +0.11 V without the gate's silicon overlayer (Caraveo-Frescas et al., Applied Physics Letters, 2012).", "limits": "There is no silicon channel, gate metal or fixed charge, and the layer was put at the interface by hand. The potentials have no explicit long-range electrostatics. PET-MAD's energies favour large dipoles more than r²SCAN's do, so it probably exaggerates differences between layers. The slab's free faces can set its gap. The melt's height is fixed by an assumed volume for each oxide, which the added thickness mostly repeats.", "note": "This is one small glass. Its step scatters from glass to glass by 0.6 to 1.2 V, depending on the layer, so only the mean of many is a prediction. A state's shares are of its weight inside VASP's PAW spheres, and another division would give other shares.", "zero_of_the_shifts": "The blank only adds HfO₂ to HfO₂, which should shift nothing, yet its vacuum step lies 0.26 ± 0.05 V from that of the stack with no layer, for an unknown cause. So the zero of these shifts is unsure by about that much, and those from the blank were mostly more negative than the measured ones. This layer's mean shift is negative from the blank and positive from the stack with no layer, so the calculation doesn't show which way it moves a threshold.", "threshold_shift_of_all_cells_V": {"mean": -0.2, "standard_error": 0.069, "cells": 125, "mean_from_the_stack_with_no_layer": 0.067}, "r2SCAN": {"vacuum_step_hafnia_less_silica_eV": -1.022, "slab_gap_eV": 3.934, "highest_filled_state_shares": {"O": 0.93, "Si": 0.0, "Hf": 0.07, "Ta": 0.0, "Gd": 0.0}, "lowest_empty_state_shares": {"O": 0.11, "Si": 0.0, "Hf": 0.05, "Ta": 0.83, "Gd": 0.0}, "threshold_shift_V": -0.268, "largest_force_left_eV_per_angstrom": 12.435, "dopants": {"Gd": {"effective_coordination_number": 6.25, "oxygen_bond_angstrom": 2.337, "share_of_its_oxygens_on_Si": 0.36, "share_of_its_oxygens_on_Hf": 0.55}, "Ta": {"effective_coordination_number": 5.09, "oxygen_bond_angstrom": 1.937, "share_of_its_oxygens_on_Si": 0.15, "share_of_its_oxygens_on_Hf": 0.58}}, "Si_O_Si_bridges": 44, "oxygens_on_one_Si": 8, "O_O_bonds": 0}, "structure_from_the_learned_potentials": {"cell_angstrom": [10.5, 10.5, 30.0], "elements": "O Si O Si O O O Si Si Si Si O O O O O O O Si O O O O O O O O Si Si O O O Si Si Si Si O O O O O Si O Si Si O O Si O O O Si Si Si O O Si O O O O O O O O O O Si Si O O Si O O O Hf Hf O O O O Hf Hf O O Hf O O O Hf Hf O Hf O O O O O O Hf Hf Hf O Hf Hf O O O O O O O O O Hf Hf Hf O O O O Hf Hf O O O Hf O O Hf O Hf Hf O Hf O O O O Hf O O O O O Ta Ta Ta Ta O O O O O Ta O O O O O O O O Gd O Gd O O O Ta", "tags": "00011100100010000111001100100010110000110000111000011111110011111011111012211122112222122111112111222211121111111112222122222211112121212212222211111111111111111111111111", "positions_angstrom": [[5.39, 8.342, 6.046], [2.246, 3.444, 6.129], [2.34, 6.485, 8.113], [0.841, 8.841, 11.388], [9.214, 5.248, 10.978], [5.867, 9.46, 12.626], [1.194, 2.421, 5.412], [0.856, 8.887, 6.628], [7.848, 4.62, 10.257], [4.861, 2.137, 6.744], [2.404, 6.354, 6.484], [0.125, 1.775, 7.737], [9.946, 9.098, 10.479], [1.341, 10.381, 6.19], [5.27, 7.155, 8.361], [6.27, 3.005, 6.756], [5.158, 4.375, 8.604], [3.333, 3.865, 10.423], [1.177, 1.349, 11.651], [7.565, 5.167, 13.46], [3.773, 2.955, 5.837], [7.704, 4.504, 8.64], [9.153, 7.602, 14.463], [1.395, 4.607, 16.924], [3.962, 6.274, 6.116], [1.108, 8.76, 8.225], [2.055, 8.159, 10.482], [6.443, 4.4, 7.609], [5.823, 9.786, 6.659], [7.312, 9.922, 6.07], [7.622, 10.429, 10.653], [1.628, 7.661, 5.889], [6.3, 5.394, 12.455], [6.356, 2.654, 11.704], [0.986, 2.712, 8.717], [5.941, 8.342, 9.217], [6.418, 5.698, 6.616], [5.719, 9.681, 8.288], [3.54, 8.306, 12.98], [7.158, 9.156, 15.281], [4.353, 1.982, 8.295], [0.433, 1.247, 6.233], [5.031, 0.62, 6.186], [8.786, 10.09, 6.623], [8.524, 9.059, 14.45], [5.086, 8.271, 10.59], [3.071, 4.528, 13.31], [1.553, 7.498, 9.127], [9.752, 8.802, 6.36], [9.444, 0.815, 5.771], [1.853, 4.984, 5.794], [2.592, 3.884, 11.927], [0.214, 5.132, 10.346], [4.946, 8.192, 12.223], [0.683, 7.837, 12.66], [2.328, 2.315, 12.243], [7.128, 10.364, 12.203], [5.355, 2.272, 10.509], [0.121, 3.906, 9.364], [8.699, 10.322, 8.238], [7.575, 8.206, 9.413], [5.506, 6.741, 12.78], [7.721, 3.175, 10.969], [0.342, 6.531, 9.604], [1.186, 1.761, 10.048], [2.088, 3.343, 7.728], [1.197, 4.795, 11.589], [8.558, 9.512, 9.678], [4.48, 3.146, 9.463], [6.741, 5.61, 10.888], [5.632, 3.898, 12.481], [5.295, 6.881, 6.759], [3.327, 6.255, 18.626], [7.839, 0.711, 24.584], [7.511, 9.461, 22.771], [2.144, 4.499, 18.89], [2.2, 7.484, 14.255], [1.033, 7.81, 20.87], [10.28, 0.716, 24.533], [4.982, 9.467, 22.575], [9.315, 8.332, 17.127], [4.764, 2.433, 16.597], [1.148, 4.211, 23.06], [2.588, 4.21, 24.586], [5.029, 7.716, 24.533], [8.984, 5.961, 24.16], [8.198, 2.678, 19.587], [7.839, 4.211, 24.588], [2.261, 2.461, 22.772], [2.065, 0.68, 19.357], [7.253, 0.946, 19.347], [1.436, 8.206, 15.859], [4.865, 6.098, 20.423], [3.196, 9.56, 18.898], [2.589, 0.71, 24.586], [1.069, 5.843, 14.512], [0.706, 6.493, 18.665], [8.604, 0.196, 20.43], [7.511, 2.462, 22.772], [3.733, 5.96, 24.161], [3.734, 9.46, 24.16], [6.398, 4.212, 23.061], [6.097, 9.699, 18.922], [10.119, 6.169, 20.424], [9.99, 9.428, 20.566], [2.261, 9.461, 22.771], [8.639, 5.352, 19.406], [6.037, 7.722, 20.937], [3.944, 4.3, 17.065], [0.506, 9.794, 18.65], [8.979, 7.782, 20.5], [6.177, 4.251, 20.835], [3.655, 4.363, 20.391], [4.858, 7.954, 16.992], [4.546, 2.544, 20.482], [1.148, 0.711, 23.06], [8.985, 2.462, 24.161], [10.28, 4.216, 24.53], [10.234, 2.468, 22.576], [3.6, 7.729, 20.641], [7.839, 7.711, 24.585], [1.149, 7.711, 23.058], [8.984, 9.461, 24.16], [2.588, 7.71, 24.584], [10.233, 9.47, 22.574], [10.232, 5.97, 22.574], [4.824, 9.435, 20.472], [8.085, 0.267, 17.515], [0.951, 0.514, 20.922], [2.206, 7.843, 19.206], [2.261, 5.96, 22.771], [6.092, 9.49, 16.898], [6.398, 7.711, 23.06], [6.027, 0.82, 20.951], [6.398, 0.71, 23.059], [9.184, 5.138, 15.447], [7.511, 5.96, 22.774], [10.28, 7.716, 24.53], [6.251, 5.705, 15.828], [3.734, 2.46, 24.162], [4.983, 2.467, 22.577], [5.029, 4.215, 24.532], [5.03, 0.713, 24.532], [4.982, 5.97, 22.576], [6.026, 2.992, 15.268], [9.782, 10.092, 17.071], [7.527, 4.229, 15.391], [7.271, 4.194, 19.12], [2.414, 4.294, 15.288], [0.318, 1.2, 16.449], [9.595, 10.176, 15.071], [0.958, 4.546, 20.506], [0.825, 3.269, 14.606], [8.374, 9.693, 12.966], [10.245, 1.79, 14.661], [4.956, 0.478, 16.604], [1.478, 10.274, 11.764], [5.829, 5.662, 18.618], [5.627, 2.462, 18.74], [10.429, 1.515, 12.719], [7.538, 3.906, 17.253], [3.155, 2.574, 15.444], [3.423, 6.139, 15.425], [10.495, 6.565, 16.491], [6.732, 1.387, 12.615], [9.728, 5.932, 13.338], [8.621, 2.586, 14.823], [2.683, 2.5, 18.856], [3.598, 0.762, 20.66], [4.795, 6.081, 16.89]]}, "structure_after_r2SCAN": {"cell_angstrom": [10.5, 10.5, 30.0], "elements": "O Si O Si O O O Si Si Si Si O O O O O O O Si O O O O O O O O Si Si O O O Si Si Si Si O O O O O Si O Si Si O O Si O O O Si Si Si O O Si O O O O O O O O O O Si Si O O Si O O O Hf Hf O O O O Hf Hf O O Hf O O O Hf Hf O Hf O O O O O O Hf Hf Hf O Hf Hf O O O O O O O O O Hf Hf Hf O O O O Hf Hf O O O Hf O O Hf O Hf Hf O Hf O O O O Hf O O O O O Ta Ta Ta Ta O O O O O Ta O O O O O O O O Gd O Gd O O O Ta", "tags": "00011100100010000111001100100010110000110000111000011111110011111011111012211122112222122111112111222211121111111112222122222211112121212212222211111111111111111111111111", "positions_angstrom": [[5.39, 8.342, 6.046], [2.246, 3.444, 6.129], [2.34, 6.485, 8.113], [0.918, 9.063, 11.333], [9.198, 5.303, 10.946], [6.308, 9.314, 12.529], [1.194, 2.421, 5.412], [0.856, 8.887, 6.628], [7.84, 4.667, 10.246], [4.861, 2.137, 6.744], [2.404, 6.354, 6.484], [0.125, 1.775, 7.737], [10.008, 9.175, 10.437], [1.341, 10.381, 6.19], [5.27, 7.155, 8.361], [6.27, 3.005, 6.756], [5.158, 4.375, 8.604], [3.34, 4.01, 10.383], [1.296, 1.554, 11.68], [7.624, 5.481, 13.287], [3.773, 2.955, 5.837], [7.704, 4.504, 8.64], [9.485, 8.136, 14.554], [1.44, 5.269, 16.795], [3.962, 6.274, 6.116], [1.108, 8.76, 8.225], [2.063, 8.229, 10.46], [6.443, 4.4, 7.609], [5.823, 9.786, 6.659], [7.312, 9.922, 6.07], [7.734, 10.538, 10.634], [1.628, 7.661, 5.889], [6.289, 5.536, 12.361], [6.331, 2.727, 11.712], [0.986, 2.712, 8.717], [5.941, 8.342, 9.217], [6.418, 5.698, 6.616], [5.719, 9.681, 8.288], [3.763, 8.707, 13.035], [7.396, 9.729, 15.097], [4.353, 1.982, 8.295], [0.433, 1.247, 6.233], [5.031, 0.62, 6.186], [8.786, 10.09, 6.623], [8.871, 9.608, 14.474], [5.071, 8.382, 10.572], [3.123, 4.876, 13.206], [1.553, 7.498, 9.127], [9.752, 8.802, 6.36], [9.444, 0.815, 5.771], [1.853, 4.984, 5.794], [2.639, 4.081, 11.902], [0.19, 5.151, 10.322], [5.078, 8.336, 12.217], [0.8, 8.219, 12.709], [2.482, 2.498, 12.259], [7.338, 10.491, 12.202], [5.308, 2.335, 10.536], [0.121, 3.906, 9.364], [8.699, 10.322, 8.238], [7.58, 8.252, 9.446], [5.43, 6.823, 12.689], [7.701, 3.23, 10.969], [0.328, 6.564, 9.6], [1.309, 1.857, 10.054], [2.088, 3.343, 7.728], [1.183, 4.895, 11.571], [8.59, 9.551, 9.674], [4.448, 3.176, 9.457], [6.708, 5.685, 10.785], [5.679, 4.024, 12.47], [5.295, 6.881, 6.759], [3.565, 7.074, 18.168], [8.043, 1.691, 24.172], [7.715, 10.441, 22.358], [2.347, 5.397, 18.631], [2.314, 8.142, 14.363], [1.294, 8.76, 20.369], [10.484, 1.696, 24.121], [5.186, 10.447, 22.162], [9.358, 9.232, 17.196], [4.666, 3.007, 16.426], [1.352, 5.191, 22.647], [2.792, 5.19, 24.174], [5.233, 8.696, 24.12], [9.188, 6.941, 23.747], [8.225, 3.601, 19.478], [8.043, 5.191, 24.176], [2.465, 3.441, 22.359], [2.246, 1.544, 18.999], [7.319, 1.937, 18.763], [1.891, 8.61, 16.252], [5.078, 7.031, 20.033], [3.476, 10.548, 18.486], [2.793, 1.69, 24.173], [1.21, 6.494, 14.514], [1.054, 7.214, 18.426], [9.201, 0.945, 18.855], [7.715, 3.442, 22.36], [3.937, 6.94, 23.748], [3.938, 10.44, 23.747], [6.602, 5.192, 22.648], [6.195, 10.646, 18.506], [10.44, 7.086, 20.091], [10.298, 10.213, 20.125], [2.465, 10.441, 22.359], [9.108, 6.261, 18.771], [6.222, 8.67, 20.553], [4.035, 5.023, 16.734], [0.963, 10.409, 18.335], [9.214, 8.61, 20.283], [6.468, 5.325, 20.491], [3.92, 5.262, 20.043], [5.049, 8.679, 16.616], [4.679, 3.394, 20.145], [1.351, 1.691, 22.648], [9.189, 3.442, 23.749], [10.484, 5.196, 24.117], [10.438, 3.448, 22.163], [3.79, 8.647, 20.015], [8.043, 8.691, 24.173], [1.352, 8.691, 22.645], [9.188, 10.441, 23.748], [2.792, 8.69, 24.171], [10.436, 10.45, 22.162], [10.436, 6.95, 22.162], [4.986, 10.316, 20.079], [7.745, 1.27, 16.828], [1.117, 1.43, 20.542], [2.417, 8.795, 18.468], [2.465, 6.94, 22.359], [6.159, 10.358, 16.491], [6.602, 8.691, 22.647], [6.35, 1.712, 20.542], [6.602, 1.69, 22.647], [9.258, 5.651, 15.343], [7.715, 6.94, 22.361], [10.484, 8.696, 24.118], [6.468, 6.334, 15.582], [3.938, 3.44, 23.749], [5.187, 3.447, 22.165], [5.233, 5.195, 24.12], [5.233, 1.693, 24.119], [5.186, 6.95, 22.164], [5.959, 3.688, 15.169], [9.624, 11.06, 17.257], [7.6, 4.7, 15.204], [7.606, 5.202, 18.835], [2.488, 4.968, 15.172], [0.226, 2.026, 16.488], [9.856, 10.743, 15.174], [1.219, 5.437, 20.33], [0.755, 3.978, 14.382], [8.708, 10.122, 12.938], [10.322, 2.414, 14.591], [4.834, 1.113, 15.966], [1.572, 10.476, 11.715], [6.091, 6.486, 18.276], [5.639, 3.112, 18.338], [10.567, 1.84, 12.72], [7.635, 4.474, 17.118], [2.966, 3.161, 15.432], [3.638, 6.761, 15.077], [10.412, 7.223, 16.483], [6.706, 1.441, 12.603], [9.879, 6.32, 13.305], [8.612, 3.074, 14.64], [2.919, 3.366, 18.581], [3.766, 1.624, 20.363], [4.98, 6.818, 16.564]]}, "run_times": ["melt and quench of 2 cells with the learned potential PET-MAD, 64 runs (170 atoms): 2,797 to 6,468 s each on 4 vCPUs (AMD EPYC, Intel Xeon).", "r²SCAN relaxation in VASP, 127 runs (170 atoms): 1,144 to 11,300 s each on 16 vCPUs (AMD EPYC, Intel Xeon).", "HSE06 single point in VASP, 4 runs (170 atoms): 1,618 to 2,633 s each on 16 vCPUs (AMD EPYC)."]}